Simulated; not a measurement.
{"formula": "AlSeCl", "space_group": "C2/m", "property": "refractive index and optical absorption", "method": {"name": "r²SCAN+rVV10 by independent particles, moved to HSE06's gap, without excitons, local fields, phonons or spin–orbit coupling", "program": "dft", "known_error": "In our tests on 54 crystals with direct gaps over 1.2 eV, it missed the refractive index measured below the gap by 3% on average, while Abbe numbers were about a quarter too high, and absorption near the edge was often only half the measured."}, "notes": ["Local fields would lower the index and the absorption most for light polarised perpendicular to its chains.", "The remaining notes are on the crystal's structure and ground state.", "The gap in r²SCAN+rVV10 is typically 20 to 30% too narrow, by our tests."], "values": {"refractive_index_at_long_wavelengths": 1.99, "electronic_permittivity": 3.98, "refractive_index_at_589_nm": 2.05, "refractive_index_at_589_nm_by_polarisation": {"at 6° from c": 2.0, "nearly perpendicular to the bc plane": 2.04, "along b": 2.11}, "birefringence_at_long_wavelengths": 0.085, "birefringence_at_589_nm": 0.103, "abbe_number": 26, "onset_of_direct_absorption_at_1_per_μm_eV": 4.79, "onset_above_band_gap_eV": 0.57, "onset_of_direct_absorption_at_10_per_μm_eV": 5.28, "direct_absorption_at_589_nm_per_μm": 0, "efficiency_of_an_ideal_solar_cell_0.5_μm_thick_by_direct_absorption_percent": 0.0}, "structure": {"cell": {"a": 14.08, "b": 3.783, "c": 6.609, "beta": 117.6}, "sites": [["Al", "4i", 0.1755, 0, 0.0526], ["Se", "4i", 0.3707, 0, 0.2044], ["Cl", "4i", 0.119, 0, 0.2963]], "relaxed_in": "r²SCAN+rVV10", "starting_structure": "a calculated one from the Open Quantum Materials Database"}, "ground_state": {"method": "r²SCAN+rVV10", "program": "dft", "energy_above_hull_meV_per_atom": 7, "magnetic_order": "none"}, "notes_on_the_results": {"notes": ["Every transition is moved up by 0.45 eV, which makes the least direct gap 4.29 eV, as in HSE06. The band gap in HSE06 is 4.22 eV, and without phonons nothing is absorbed between the two.", "The transition across r²SCAN+rVV10's least direct gap, at Γ, is forbidden or nearly so: its Kane energy 2|p|²/m is under 0.01 eV. The first transition at that point whose mean Kane energy is 1 eV or more lies 0.49 eV higher.", "Direct absorption that is under 1 per μm, but can still matter in a thick piece, begins at the least direct gap of 4.29 eV.", "Some polarisation reaches 1 per μm at 4.66 eV, and at 4.92 eV all of them do, a spread of 0.26 eV. The first polarisation lies along b and the last at 29° from c, 90° apart.", "Up to 11 eV, the mean ε₂, smoothed by 0.1 eV, has a peak of 8.4 at 8.5 eV.", "The onsets share the error of HSE06's gap. In our tests on crystals other than halides to which it gave 4 to 6 eV, HSE06 missed 14 measured band gaps by 0.4 eV on average, nearly always too narrow, and 28 edges of absorption by as much, either way."]}, "run_times": {"this_property": ["HSE06 single point with band energies (6 atoms, 36 k-points, bands at 4 k-points): 7 s on 16 vCPUs (AMD EPYC).", "r²SCAN+rVV10 single point with independent-particle optics (6 atoms, 120 k-points, 60-point k-mesh for the optics, 55 bands, k·p interpolation between the k-points): 24 s on 4 vCPUs (AMD EPYC).", "r²SCAN+rVV10 single point with independent-particle optics (6 atoms, 120 k-points, 1 k-point for the optics, 15 empty bands): 13 s on 4 vCPUs (AMD EPYC).", "Together these used 4.3 vCPU-minutes."]}}